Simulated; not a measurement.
{"series": "A free film of monoclinic (P2₁/c) HfO2 with (110) faces, 8 layers of cations thick, at its crystal's own lattice, with n × (O replaced by NH) on each face of the cell", "what_changes": "the number n", "about": "These values are gathered from the members' own records, and the series may have further members that aren't given here. A pair of members is compared in the methods that have both. The methods disagree on it if two put it in opposite orders, each by more than any stated margin, and it's otherwise too close to tell if one is within that margin. Signs are counted likewise. A percentage is null where the mean size is within the margin. Agreement between methods doesn't show that they're right.", "quantities": [{"quantity": "the mean surface energy of its two faces, against free NH3 and H2O at 0 K, in J/m²", "methods_and_checks": ["Single points, in VASP unless another code is named, on r²SCAN+rVV10 structures that the learned potential PET-MAD searched, at 0 K with static nuclei. One-shot HSE06 is HSE06's energy and levels on r²SCAN+rVV10's orbitals, without self-consistency. It hasn't been checked against measurements. A search with twice the effort, from another seed, found a lower form, by over 0.02 J/m², in 3 of 34 films with an ending or moved ions that keep their phase. The largest gain was 0.09 J/m², or 8% of their mean surface energy. The records give the forms so found, but a film with no such start may have missed as much."], "members": [{"member": "n = 1", "r²SCAN+rVV10": 2.388, "r²SCAN": 2.165, "PBEsol": 1.977, "LDA": 2.158, "one-shot HSE06": 1.979, "HSE06": 1.972}, {"member": "n = 3", "r²SCAN+rVV10": 3.279, "r²SCAN": 3.09, "PBEsol": 2.788, "LDA": 2.976, "one-shot HSE06": 2.841, "HSE06": 2.834}], "agreement": {"margin": 0.02, "all methods": {"on_each_member's_sign": {"agree": 2, "disagree": 0}, "on_each_pair's_order": {"agree": 1, "disagree": 0}}, "r²SCAN against r²SCAN+rVV10": {"on_each_member's_sign": {"agree": 2, "disagree": 0}, "on_each_pair's_order": {"agree": 1, "disagree": 0}, "mean_difference": -0.206, "mean_absolute_difference_as_percent_of_the_mean_size": 7.3, "mean_absolute_difference_in_changes_between_members_as_percent_of_their_mean_size": 3.8}, "PBEsol against r²SCAN+rVV10": {"on_each_member's_sign": {"agree": 2, "disagree": 0}, "on_each_pair's_order": {"agree": 1, "disagree": 0}, "mean_difference": -0.451, "mean_absolute_difference_as_percent_of_the_mean_size": 15.9, "mean_absolute_difference_in_changes_between_members_as_percent_of_their_mean_size": 9.0}, "LDA against r²SCAN+rVV10": {"on_each_member's_sign": {"agree": 2, "disagree": 0}, "on_each_pair's_order": {"agree": 1, "disagree": 0}, "mean_difference": -0.266, "mean_absolute_difference_as_percent_of_the_mean_size": 9.4, "mean_absolute_difference_in_changes_between_members_as_percent_of_their_mean_size": 8.2}, "one-shot HSE06 against r²SCAN+rVV10": {"on_each_member's_sign": {"agree": 2, "disagree": 0}, "on_each_pair's_order": {"agree": 1, "disagree": 0}, "mean_difference": -0.423, "mean_absolute_difference_as_percent_of_the_mean_size": 14.9, "mean_absolute_difference_in_changes_between_members_as_percent_of_their_mean_size": 3.3}, "HSE06 against r²SCAN+rVV10": {"on_each_member's_sign": {"agree": 2, "disagree": 0}, "on_each_pair's_order": {"agree": 1, "disagree": 0}, "mean_difference": -0.43, "mean_absolute_difference_as_percent_of_the_mean_size": 15.2, "mean_absolute_difference_in_changes_between_members_as_percent_of_their_mean_size": 3.3}}}, {"quantity": "the film's energy over the compound's usual crystal, against free NH3 and H2O at 0 K, in meV per cation", "methods_and_checks": ["Single points, in VASP unless another code is named, on r²SCAN+rVV10 structures that the learned potential PET-MAD searched, at 0 K with static nuclei. One-shot HSE06 is HSE06's energy and levels on r²SCAN+rVV10's orbitals, without self-consistency. It hasn't been checked against measurements. A search with twice the effort, from another seed, found a lower form, by over 0.02 J/m², in 3 of 34 films with an ending or moved ions that keep their phase. The largest gain was 0.09 J/m², or 8% of their mean surface energy. The records give the forms so found, but a film with no such start may have missed as much."], "members": [{"member": "n = 1", "r²SCAN+rVV10": 705.7, "r²SCAN": 639.7, "PBEsol": 584.3, "LDA": 637.7, "one-shot HSE06": 584.7, "HSE06": 582.7}, {"member": "n = 3", "r²SCAN+rVV10": 968.8, "r²SCAN": 913.1, "PBEsol": 823.9, "LDA": 879.4, "one-shot HSE06": 839.4, "HSE06": 837.5}], "agreement": {"margin": 3.0, "all methods": {"on_each_member's_sign": {"agree": 2, "disagree": 0}, "on_each_pair's_order": {"agree": 1, "disagree": 0}}, "r²SCAN against r²SCAN+rVV10": {"on_each_member's_sign": {"agree": 2, "disagree": 0}, "on_each_pair's_order": {"agree": 1, "disagree": 0}, "mean_difference": -60.8, "mean_absolute_difference_as_percent_of_the_mean_size": 7.3, "mean_absolute_difference_in_changes_between_members_as_percent_of_their_mean_size": 3.9}, "PBEsol against r²SCAN+rVV10": {"on_each_member's_sign": {"agree": 2, "disagree": 0}, "on_each_pair's_order": {"agree": 1, "disagree": 0}, "mean_difference": -133.0, "mean_absolute_difference_as_percent_of_the_mean_size": 15.9, "mean_absolute_difference_in_changes_between_members_as_percent_of_their_mean_size": 8.9}, "LDA against r²SCAN+rVV10": {"on_each_member's_sign": {"agree": 2, "disagree": 0}, "on_each_pair's_order": {"agree": 1, "disagree": 0}, "mean_difference": -78.7, "mean_absolute_difference_as_percent_of_the_mean_size": 9.4, "mean_absolute_difference_in_changes_between_members_as_percent_of_their_mean_size": 8.1}, "one-shot HSE06 against r²SCAN+rVV10": {"on_each_member's_sign": {"agree": 2, "disagree": 0}, "on_each_pair's_order": {"agree": 1, "disagree": 0}, "mean_difference": -125.0, "mean_absolute_difference_as_percent_of_the_mean_size": 15.0, "mean_absolute_difference_in_changes_between_members_as_percent_of_their_mean_size": 3.2}, "HSE06 against r²SCAN+rVV10": {"on_each_member's_sign": {"agree": 2, "disagree": 0}, "on_each_pair's_order": {"agree": 1, "disagree": 0}, "mean_difference": -127.0, "mean_absolute_difference_as_percent_of_the_mean_size": 15.2, "mean_absolute_difference_in_changes_between_members_as_percent_of_their_mean_size": 3.2}}}, {"quantity": "the film's gap, in eV", "methods_and_checks": ["Single points, in VASP unless another code is named, on r²SCAN+rVV10 structures that the learned potential PET-MAD searched, at 0 K with static nuclei. One-shot HSE06 is HSE06's energy and levels on r²SCAN+rVV10's orbitals, without self-consistency. The crystals' ionisation energies in HSE06, one-shot or self-consistent, against 9 from photoemission on oxides and GaN: 7% off on average (our mark is 10%), and 3 are too large in size; the changes between them are 71% off (mark 50%), and 24 of 27 go the right way. This missed our marks. A search with twice the effort, from another seed, found a lower form, by over 0.02 J/m², in 3 of 34 films with an ending or moved ions that keep their phase. The largest gain was 0.09 J/m², or 8% of their mean surface energy. The records give the forms so found, but a film with no such start may have missed as much. With hydrogen on the faces, the levels depend on which of several nearly tied arrangements is lowest. In 33 of our first 94 watered films with several forms, those within 0.1 eV of each other differed by over 0.5 eV in the vacuum's step, and by up to 1.9 eV, or 30% of an ionisation energy. One-shot gaps are wider than self-consistent ones by 10% in TiO2, 32% in CeO2, and within 5% of them in our other compounds that had both."], "members": [{"member": "n = 1", "r²SCAN+rVV10": 3.98, "one-shot HSE06": 4.88, "HSE06": 4.77}, {"member": "n = 3", "r²SCAN+rVV10": 3.7, "one-shot HSE06": 4.52, "HSE06": 4.43}], "agreement": {"margin": 0.05, "all methods": {"on_each_member's_sign": {"agree": 2, "disagree": 0}, "on_each_pair's_order": {"agree": 1, "disagree": 0}}, "one-shot HSE06 against r²SCAN+rVV10": {"on_each_member's_sign": {"agree": 2, "disagree": 0}, "on_each_pair's_order": {"agree": 1, "disagree": 0}, "mean_difference": 0.86, "mean_absolute_difference_as_percent_of_the_mean_size": 22.4, "mean_absolute_difference_in_changes_between_members_as_percent_of_their_mean_size": 28.6}, "HSE06 against r²SCAN+rVV10": {"on_each_member's_sign": {"agree": 2, "disagree": 0}, "on_each_pair's_order": {"agree": 1, "disagree": 0}, "mean_difference": 0.76, "mean_absolute_difference_as_percent_of_the_mean_size": 19.8, "mean_absolute_difference_in_changes_between_members_as_percent_of_their_mean_size": 21.4}}}, {"quantity": "the crystal's ionisation energy through the film's faces, as their mean, in eV", "methods_and_checks": ["Single points, in VASP unless another code is named, on r²SCAN+rVV10 structures that the learned potential PET-MAD searched, at 0 K with static nuclei. One-shot HSE06 is HSE06's energy and levels on r²SCAN+rVV10's orbitals, without self-consistency. The crystals' ionisation energies in HSE06, one-shot or self-consistent, against 9 from photoemission on oxides and GaN: 7% off on average (our mark is 10%), and 3 are too large in size; the changes between them are 71% off (mark 50%), and 24 of 27 go the right way. This missed our marks. A search with twice the effort, from another seed, found a lower form, by over 0.02 J/m², in 3 of 34 films with an ending or moved ions that keep their phase. The largest gain was 0.09 J/m², or 8% of their mean surface energy. The records give the forms so found, but a film with no such start may have missed as much. With hydrogen on the faces, the levels depend on which of several nearly tied arrangements is lowest. In 33 of our first 94 watered films with several forms, those within 0.1 eV of each other differed by over 0.5 eV in the vacuum's step, and by up to 1.9 eV, or 30% of an ionisation energy. One-shot gaps are wider than self-consistent ones by 10% in TiO2, 32% in CeO2, and within 5% of them in our other compounds that had both."], "members": [{"member": "n = 1", "r²SCAN+rVV10": 5.91, "one-shot HSE06": 6.64, "HSE06": 6.56}, {"member": "n = 3", "r²SCAN+rVV10": 5.39, "one-shot HSE06": 6.12, "HSE06": 5.99}], "agreement": {"margin": 0.05, "all methods": {"on_each_member's_sign": {"agree": 2, "disagree": 0}, "on_each_pair's_order": {"agree": 1, "disagree": 0}}, "one-shot HSE06 against r²SCAN+rVV10": {"on_each_member's_sign": {"agree": 2, "disagree": 0}, "on_each_pair's_order": {"agree": 1, "disagree": 0}, "mean_difference": 0.73, "mean_absolute_difference_as_percent_of_the_mean_size": 12.9, "mean_absolute_difference_in_changes_between_members_as_percent_of_their_mean_size": 0.0}, "HSE06 against r²SCAN+rVV10": {"on_each_member's_sign": {"agree": 2, "disagree": 0}, "on_each_pair's_order": {"agree": 1, "disagree": 0}, "mean_difference": 0.625, "mean_absolute_difference_as_percent_of_the_mean_size": 11.1, "mean_absolute_difference_in_changes_between_members_as_percent_of_their_mean_size": 9.6}}}, {"quantity": "the energy of the change from the bare film, against free NH3 and H2O at 0 K, in eV for each (O replaced by NH)", "methods_and_checks": ["Single points, in VASP unless another code is named, on r²SCAN+rVV10 structures that the learned potential PET-MAD searched, at 0 K with static nuclei. One-shot HSE06 is HSE06's energy and levels on r²SCAN+rVV10's orbitals, without self-consistency. It hasn't been checked against measurements. A search with twice the effort, from another seed, found a lower form, by over 0.02 J/m², in 3 of 34 films with an ending or moved ions that keep their phase. The largest gain was 0.09 J/m², or 8% of their mean surface energy. The records give the forms so found, but a film with no such start may have missed as much."], "members": [{"member": "n = 1", "r²SCAN+rVV10": 1.153, "r²SCAN": 1.187, "PBEsol": 1.057, "LDA": 1.038, "one-shot HSE06": 1.095, "HSE06": 1.093}, {"member": "n = 3", "r²SCAN+rVV10": 1.086, "r²SCAN": 1.125, "PBEsol": 0.992, "LDA": 0.991, "one-shot HSE06": 1.044, "HSE06": 1.044}], "agreement": {"margin": 0.03, "all methods": {"on_each_member's_sign": {"agree": 2, "disagree": 0}, "on_each_pair's_order": {"agree": 1, "disagree": 0}}, "r²SCAN against r²SCAN+rVV10": {"on_each_member's_sign": {"agree": 2, "disagree": 0}, "on_each_pair's_order": {"agree": 1, "disagree": 0}, "mean_difference": 0.0365, "mean_absolute_difference_as_percent_of_the_mean_size": 3.3, "mean_absolute_difference_in_changes_between_members_as_percent_of_their_mean_size": 7.5}, "PBEsol against r²SCAN+rVV10": {"on_each_member's_sign": {"agree": 2, "disagree": 0}, "on_each_pair's_order": {"agree": 1, "disagree": 0}, "mean_difference": -0.095, "mean_absolute_difference_as_percent_of_the_mean_size": 8.5, "mean_absolute_difference_in_changes_between_members_as_percent_of_their_mean_size": 3.0}, "LDA against r²SCAN+rVV10": {"on_each_member's_sign": {"agree": 2, "disagree": 0}, "on_each_pair's_order": {"agree": 1, "disagree": 0}, "mean_difference": -0.105, "mean_absolute_difference_as_percent_of_the_mean_size": 9.4, "mean_absolute_difference_in_changes_between_members_as_percent_of_their_mean_size": 29.9}, "one-shot HSE06 against r²SCAN+rVV10": {"on_each_member's_sign": {"agree": 2, "disagree": 0}, "on_each_pair's_order": {"agree": 1, "disagree": 0}, "mean_difference": -0.05, "mean_absolute_difference_as_percent_of_the_mean_size": 4.5, "mean_absolute_difference_in_changes_between_members_as_percent_of_their_mean_size": 23.9}, "HSE06 against r²SCAN+rVV10": {"on_each_member's_sign": {"agree": 2, "disagree": 0}, "on_each_pair's_order": {"agree": 1, "disagree": 0}, "mean_difference": -0.051, "mean_absolute_difference_as_percent_of_the_mean_size": 4.6, "mean_absolute_difference_in_changes_between_members_as_percent_of_their_mean_size": 26.9}}}, {"quantity": "the mean surface stress, in N/m", "methods_and_checks": ["Single points, in VASP unless another code is named, on r²SCAN+rVV10 structures that the learned potential PET-MAD searched, at 0 K with static nuclei. One-shot HSE06 is HSE06's energy and levels on r²SCAN+rVV10's orbitals, without self-consistency. It hasn't been checked against measurements. A search with twice the effort, from another seed, found a lower form, by over 0.02 J/m², in 3 of 34 films with an ending or moved ions that keep their phase. The largest gain was 0.09 J/m², or 8% of their mean surface energy. The records give the forms so found, but a film with no such start may have missed as much."], "members": [{"member": "n = 1", "r²SCAN+rVV10": -0.78}, {"member": "n = 3", "r²SCAN+rVV10": -0.53}]}]}